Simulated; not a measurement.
{"formula": "ZnIn8Bi2", "space_group": "Immm", "property": "orbital make-up of the electronic states", "method": {"name": "r²SCAN, with Löwdin's projections of the states", "program": "our DFT code", "known_error": "In our tests on 61 crystals, our DFT code and VASP agreed within 0.05 eV on a centre and 1 point on a share nine times in ten, but another choice of orbitals often changes a share by 10 to 60% of itself, and typically moves a centre by 0.1 eV, or by 0.3 for an early metal's d and 0.7 for a metal's p."}, "notes": ["Our DFT code projects the states on free atoms' orbitals, made orthogonal by Löwdin's method, and our own script averages over energy, so counts and shares are approximate.", "A shell's centre is the mean energy of the middle 80% of its filled states, over all its element's atoms, and its marks are the means around their 10% and 90% points. Its count includes its share of the bonds, so a formally empty shell has one too.", "In our tests against measurement (in arXiv:1505.05245 and arXiv:2007.11150), r²SCAN put the d states of Zn and Cd 1.6 to 3.2 eV too high.", "Energies are from the Fermi level, and states are counted down to −17 eV. A shell may have gaps between its marks, so its centre is a mean and needn't be a level. Weight in a distant band can pull a mark far out, and the centre too.", "Densities of states are of both spins, and are converged to about 5%, except beside narrow peaks and in dips. Those at the Fermi level are averaged over about 0.1 eV, so beside a steep edge they take in its tail.", "The rest of the states lies in shells that aren't named, such as most elements' outer s, or in no orbital, as between the atoms. Most metals' empty p shells aren't projected on, so their neighbours' counts and shares take in part of that weight.", "These states are calculated without spin–orbit coupling, which would split Bi 6p and In 5p."], "caution": "The crystal's structure or ground state is in some doubt; see the notes after the results.", "structure": {"cell": {"a": 4.418, "b": 8.311, "c": 16.443}, "sites": [["Zn", "2a", 0, 0, 0], ["In", "4h", 0, 0.1825, 0.5], ["In", "4j", 0.5, 0, 0.1147], ["In", "8l", 0, 0.2983, 0.1356], ["Bi", "4i", 0, 0, 0.258]], "relaxed_in": "r²SCAN", "starting_structure": "a calculated one from the Alexandria database"}, "values": {"filled_shells": {"Zn 3d": {"electrons_per_atom": 10.0, "centre_eV": -7.53, "lower_mark_eV": -7.6, "upper_mark_eV": -7.4}, "In 5s": {"electrons_per_atom": 1.3, "centre_eV": -4.77, "lower_mark_eV": -8.1, "upper_mark_eV": -1.1}, "In 5p": {"electrons_per_atom": 1.8, "centre_eV": -3.44, "lower_mark_eV": null, "upper_mark_eV": -0.6}, "Bi 6s": {"electrons_per_atom": 1.7, "centre_eV": -10.69, "lower_mark_eV": -11.8, "upper_mark_eV": -4.7}, "Bi 6p": {"electrons_per_atom": 3.1, "centre_eV": -2.69, "lower_mark_eV": -6.2, "upper_mark_eV": -0.6}}, "states_at_the_fermi_level_per_eV_per_atom": 0.44, "mean_states_per_eV_per_atom_in_ranges_from_the_fermi_level": {"−1.5 to 0 eV": 0.46, "−0.3 to 0 eV": 0.44, "0 to 0.3 eV": 0.41, "0 to 1.5 eV": 0.44}, "shares_at_the_fermi_level_percent": {"In 5p": 52, "In 5s": 20, "Bi 6p": 19, "Bi 6s": 2, "the rest": 7}, "states_at_the_fermi_level_per_eV_per_atom_of_its_element": {"Zn 3d": 0.005, "In 5s": 0.13, "In 5p": 0.32, "Bi 6s": 0.048, "Bi 6p": 0.46}}, "ground_state": {"method": "r²SCAN", "program": "our DFT code", "energy_above_hull_meV_per_atom": 75, "magnetic_order": "none"}, "notes_on_the_results": {"notes": ["Part of In 5p lies far down, among the s bands, which pull its lower mark down to −8.8 eV, so that isn't given as a value.", "Within 1.5 eV of the Fermi level the density of states, per eV and atom and averaged over about 0.1 eV, is highest (0.54) at −1.30 eV. Within 1.5 eV of the Fermi level it is lowest (0.37) at +0.30 eV.", "The remaining notes are on the crystal's structure and ground state.", "The crystal's relaxation moved far from the starting structure."]}, "run_times": {"this_property": ["Our DFT code, r²SCAN single point with density of states (11 atoms, 8×8×8 k-mesh, 16×16×16 k-mesh for the density of states): 3.2 min on 16 vCPUs (Intel Xeon)."]}}